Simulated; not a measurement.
{"formula": "MgReF6", "space_group": "R-3", "property": "band gap", "method": {"name": "HSE06, without phonons or spin–orbit coupling", "program": "dft", "known_error": "In our one test on a magnet of a 4d or 5d metal HSE06's gap was about 2 eV wider than the measured one, and in 44 magnetic insulators of 3d metals it missed by 0.7 eV on average."}, "notes": ["The least direct gap is taken within one spin.", "Excitations within a partly filled d shell can absorb light far below this gap.", "Spin–orbit coupling, which is left out, may change this gap.", "Coordinates of k are in the reciprocal axes of the conventional cell.", "The remaining notes are on the crystal's structure and ground state.", "The magnetic orders were compared without spin–orbit coupling, which is strong on Re, and can change which is lowest.", "r²SCAN can choose the wrong magnetic order, or give one to a crystal that really has none."], "caution": "The crystal's structure or ground state is in some doubt; see the notes after the results.", "structure": {"cell": {"a": 5.15, "c": 13.721}, "sites": [["Mg", "3a", 0, 0, 0], ["Re", "3b", 0, 0, 0.5], ["F", "18f", 0.0021, 0.3847, 0.2496]], "relaxed_in": "r²SCAN", "starting_structure": "a calculated one, made by putting other elements into a structure from the Materials Project or the Crystallography Open Database and relaxing it with the learned potential PET-OMat"}, "values": {"band_gap_eV": 4.13, "gap_type": "between opposite spins", "valence_top_at": "zone-boundary point k = (0, 0.5, 1)", "conduction_bottom_at": "zone-boundary point k = (0, 0.5, 1)", "least_direct_gap_eV": 5.74, "least_direct_gap_at": "zone-boundary point k = (0, 0.5, 1)", "band_gap_with_spin_orbit_eV": null}, "ground_state": {"method": "r²SCAN", "program": "dft", "energy_above_hull_meV_per_atom": 0, "band_gap_eV": 2.64, "band_gap_with_spin_orbit_eV": 2.29, "magnetic_order": "ferromagnetic", "kind_of_order_is_decided_in_this_method": false}, "notes_on_the_results": {"notes": ["The valence top is in the majority spin, and the conduction bottom in the other.", "HSE06 with spin–orbit coupling isn't set up here for magnets. The change that the coupling makes in r²SCAN would leave a gap of 3.78 eV, but what it does to this partly filled shell there needn't hold in HSE06.", "The remaining notes are on the crystal's structure and ground state.", "The magnetic order is undecided, since the lowest states are too close to rank with confidence.", "The gap depends on the order: in r²SCAN and on the same k-points, another state, with opposed spins and no net moment, has a gap that is 0.08 eV wider."]}, "run_times": {"this_property": ["HSE06 single point (8 atoms, 4×4×4 k-mesh, spin-polarised): 6 s on 16 vCPUs (AMD EPYC)."]}}